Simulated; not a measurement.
{"formula": "Al2SiTe", "space_group": "I-42d", "property": "surface energy and band edges", "of": {"face": "(0 0 1)", "termination": "half a plane of Al, with SiTe at 1.49 Å beneath it as cut"}, "method": {"name": "r²SCAN+rVV10 on a slab, with HSE06 for the band edges that are marked so", "program": "dft", "known_error": "In our tests on ten faces, ionisation energies were on average 0.4 eV off in HSE06 and 0.8 in r²SCAN, and up to 1.1 and 1.7 too low (MgO), and seven faces' affinities 0.3 and 0.4 eV off on average, and up to 0.9 and 1.2; the surface energy is untested."}, "notes": ["The band edges are the crystal's own, and leave out the face's states in the gap.", "The cut leaves half of one plane on each side, and a face that ends in a whole plane can have very different values.", "The cut breaks 5.7 Al–Si (2.43 Å) and 5.7 Al–Te (2.74 Å) bonds per nm², for the two new faces together.", "The slab is bare and stoichiometric. A learned potential (PET-OMat) chose its cut and starting positions, from which r²SCAN+rVV10 relaxed it, with its middle held. A reconstruction may have been missed.", "The remaining notes are on the crystal's structure and ground state.", "The gap in r²SCAN+rVV10 is typically 20 to 30% too narrow, by our tests.", "With spin–orbit coupling a gap in r²SCAN+rVV10 is usually too narrow, so it needn't be nearer the real one than the gap without."], "caution": "Some of these results are doubtful; see the notes after them.", "values": {"surface_energy_J_per_m2": 1.09, "ionisation_energy_eV": 5.19, "electron_affinity_eV": 3.96, "ionisation_energy_hse06_eV": 5.35, "electron_affinity_hse06_eV": 3.78, "gap_at_face_eV": 0.84, "empty_surface_states_below_conduction_bottom_eV": 0.39, "tensile_surface_stress_averaged_over_directions_N_per_m": 0.3, "outer_atoms_move_out_from_slab_middle_A": {"Al": -1.53}}, "structure": {"cell": {"a": 5.941, "c": 11.883}, "sites": [["Al", "8d", 0.2047, 0.25, 0.125], ["Si", "4a", 0, 0, 0], ["Te", "4b", 0, 0, 0.5]], "relaxed_in": "r²SCAN+rVV10", "starting_structure": "a calculated one from the Alexandria database", "slab": {"atoms": 32, "thickness_A": 23.8, "surface_cell": {"a": 5.94, "b": 5.94, "gamma": 90.0}}}, "ground_state": {"method": "r²SCAN+rVV10", "program": "dft", "energy_above_hull_meV_per_atom": 41, "magnetic_order": "none"}, "notes_on_the_results": {"notes": ["Relaxing moves Al atoms by up to 1.5 Å, so the values are of a face that has rearranged, and may no longer end as it was cut.", "The values leave out spin–orbit coupling, which takes the crystal's gap from 1.23 to 1.11 eV, and can move both band edges."]}, "run_times": {"this_property": ["The learned potential PET-OMat, first guess at the structure, which DFT may not use (8 atoms): 8 s on 4 vCPUs (AMD EPYC).", "The learned potential PET-OMat, screening and relaxations of candidate slabs, 3 runs (at most 128 atoms): from 46 s (1 face) to 5.5 min (13 faces) on 16 vCPUs, summing to 7.1 min.", "r²SCAN+rVV10 relaxation in a fixed cell, 2 runs (cell with vacuum): 11 s (24 atoms, 9 k-points, 4 steps) and 45 s (48 atoms, 6 k-points, 7 steps) on 16 vCPUs.", "r²SCAN+rVV10 relaxation in a fixed cell (40 atoms, 9 k-points, cell with vacuum, 6 steps): 94 s on 4 vCPUs (Intel Xeon 6975P-C).", "r²SCAN+rVV10 single point, 7 runs: from 6 s (8 atoms, 54 k-points) to 94 s (48 atoms, 15 k-points, cell with vacuum) on 4 vCPUs, summing to 4.2 min.", "r²SCAN+rVV10 single point, 3 runs: from 11 s (32 atoms, 12 k-points, cell with vacuum) to 59 s (32 atoms, 80 k-points, cell with vacuum) on 16 vCPUs (AMD EPYC), summing to 93 s.", "r²SCAN+rVV10 single point with band energies, 3 runs (cell with vacuum): from 49 s (40 atoms, 9 k-points, bands at 20 k-points) to 84 s (64 atoms, 15 k-points, bands at 18 k-points) on 16 vCPUs (AMD EPYC), summing to 3.0 min.", "r²SCAN+rVV10 single point with band energies (8 atoms, 75 k-points, bands at 1 k-point): 8 s on 4 vCPUs (AMD EPYC).", "HSE06 single point with band energies (8 atoms, 75 k-points, bands at 3 k-points): 14 s on 16 vCPUs (AMD EPYC).", "r²SCAN+rVV10 single point, 3 runs: from 11 s (24 atoms, 9 k-points, cell with vacuum) to 19 s (16 atoms, 45 k-points) on 4 vCPUs (AMD EPYC), summing to 47 s.", "r²SCAN+rVV10 single point, 7 runs: from 15 s (48 atoms, 6 k-points, cell with vacuum) to 95 s (64 atoms, 49 k-points, cell with vacuum) on 16 vCPUs (AMD EPYC), summing to 4.0 min.", "HSE06 single point, 3 runs (cell with vacuum): from 20 s (24 atoms, 4 k-points) to 2.1 min (48 atoms, 6 k-points) on 16 vCPUs, summing to 2.9 min.", "r²SCAN+rVV10 relaxation in a fixed cell, 3 runs (cell with vacuum): from 15 s (24 atoms, 9 k-points, 6 steps) to 70 s (64 atoms, 8 k-points, 9 steps) on 16 vCPUs (AMD EPYC), summing to 2.0 min.", "r²SCAN+rVV10 single point with band energies (8 atoms, 32 k-points, bands at 1 k-point): 6 s on 4 vCPUs (Intel Xeon).", "Together these used 6.3 vCPU-hours.", "These runs were for 5 cuts of its faces together."]}}